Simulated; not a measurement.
{"material": "amorphous SiO₂/largely crystalline HfO₂ with an oxide layer of 75% Tc and 25% Na", "family": "dipole layers between amorphous silica and largely crystalline hafnia", "design": {"dopant": "Na", "codopant": "Tc", "share": 75}, "added_cations_1e14_per_cm2": {"Na": 1.81, "Tc": 5.44}, "method": "Learned potentials made this structure. NEP89 quenched the two films, and PET-MAD relaxed them, and then, with every mass set to 25 u, melted the middle of the stack at 5000 K, held it at 3200 K for 4.5 ps, cooled it to 1400 K in 9 ps and then to 100 K, and relaxed it. r²SCAN at 500 eV (PAW, Γ point, dipole correction) then relaxed it for up to 12 steps, towards 0.12 eV/Å. Atoms tagged 0 stayed where the potentials put them, and those tagged 2 moved as one body. The undoped stacks' and crystalline oxides' values were calculated beforehand in the DFT code, with the same PAW files. A threshold shift is the vacuum step of a blank, which is the same stack with a layer of HfO₂, less this stack's. In trials with Tc alone, no chain of bonds joined the silica to the hafnia in 8 of 11 cells. The shift of such a cell is that of two separate faces with the oxide between them, and not of a bonded gate stack.", "check_against_measurements": "This method missed its check: for six elements, differences between mean shifts were 0.32 V off, where 0.25 was allowed and predicting no change gives 0.44. That supports a large change's direction, and not its size. The other quantities are unchecked. No measured shift was compared for Na. No measured shift was compared for Tc.", "limits": "There is no silicon channel, gate metal or fixed charge, and the layer was put at the interface by hand. The potentials have no explicit long-range electrostatics. PET-MAD's energies favour large dipoles more than r²SCAN's do, so it probably exaggerates differences between layers. The slab's free faces can set its gap. The melt's height is fixed by an assumed volume for each oxide, which the added thickness mostly repeats.", "note": "This is one small glass. Its step scatters from glass to glass by 0.6 to 1.2 V, depending on the layer, so only the mean of many is a prediction. A state's shares are as the DFT code divides it among the atoms, and another division would give other shares.", "zero_of_the_shifts": "The blank only adds HfO₂ to HfO₂, which should shift nothing, yet its vacuum step lies 0.26 ± 0.05 V from that of the stack with no layer, for an unknown cause. So the zero of these shifts is unsure by about that much, and those from the blank were mostly more negative than the measured ones.", "left_out_of_the_mean_because": "the gap was under 0.2 eV", "r2SCAN": {"vacuum_step_hafnia_less_silica_eV": -1.197, "slab_gap_eV": 0.017, "highest_filled_state_shares": {"O": 0.96, "Si": 0.04, "Hf": 0.0, "Na": 0.0, "Tc": 0.0}, "lowest_empty_state_shares": {"O": 0.52, "Si": 0.0, "Hf": 0.01, "Na": 0.0, "Tc": 0.47}, "threshold_shift_V": 0.199, "largest_force_left_eV_per_angstrom": 0.088, "dopants": {"Na": {"effective_coordination_number": 5.05, "oxygen_bond_angstrom": 2.379, "share_of_its_oxygens_on_Si": 0.1, "share_of_its_oxygens_on_Hf": 0.5}, "Tc": {"effective_coordination_number": 3.96, "oxygen_bond_angstrom": 1.725, "share_of_its_oxygens_on_Si": 0.0, "share_of_its_oxygens_on_Hf": 0.43}}, "Si_O_Si_bridges": 47, "oxygens_on_one_Si": 2, "O_O_bonds": 0}, "structure_from_the_learned_potentials": {"cell_angstrom": [10.5, 10.5, 32.0], "elements": "O O Si Si Si Si O Si O O O Si O O O O O O O O Si Si Si Si O O O O O O O Si O O O O O O Si O Si O O O Si Si Si Si O O Si Si Si O O O Si O O O O O O Si Si Si O O O O O O Hf O O O Hf O Hf O O Hf Hf O Hf O O O O Hf O Hf Hf O O O O O O O O O O O O O O O O Hf O O Hf Hf O Hf O O O O Hf Hf Hf O Hf Hf Hf Hf O O O O O O Hf O O O O Hf Hf O O Hf O O O O O Na O O Na O O O O O O O Tc O O Tc O Tc O Tc Tc O O Tc O O", "tags": "010000111110011101010010010000100010011011011011111011111011000100110000112111222221222122211122112221212111111212222112121212211211222112112121111111111111111111111111111111", "positions_angstrom": [[1.488, 1.186, 7.28], [3.568, 1.438, 10.236], [5.208, 3.607, 6.624], [2.001, 6.512, 8.845], [0.108, 1.765, 7.974], [2.524, 10.424, 7.054], [0.273, 4.016, 11.724], [8.13, 1.241, 12.207], [3.627, 3.274, 12.077], [3.974, 0.555, 12.647], [6.939, 2.33, 12.406], [10.142, 4.735, 8.274], [2.964, 9.984, 8.573], [7.226, 8.789, 11.02], [4.693, 9.62, 10.596], [7.778, 10.445, 13.143], [0.076, 7.246, 5.48], [5.7, 8.911, 13.037], [6.92, 10.474, 6.492], [8.571, 8.008, 13.059], [5.449, 0.636, 6.826], [6.545, 5.991, 6.765], [4.151, 4.79, 11.865], [3.738, 6.014, 6.489], [5.057, 3.62, 8.24], [6.61, 3.851, 10.3], [7.717, 6.801, 6.009], [5.443, 2.107, 6.147], [2.614, 6.814, 5.656], [1.752, 9.341, 6.122], [2.196, 7.153, 10.31], [5.653, 4.68, 9.303], [9.348, 0.839, 7.465], [1.266, 7.563, 7.848], [10.085, 6.588, 15.607], [9.539, 5.99, 7.453], [3.376, 6.123, 8.074], [3.205, 8.493, 12.426], [9.497, 4.815, 11.115], [9.103, 8.836, 6.595], [4.406, 9.535, 12.199], [0.218, 1.677, 9.559], [10.342, 3.314, 7.494], [9.544, 1.828, 12.649], [6.832, 3.869, 11.902], [9.23, 7.217, 6.409], [3.193, 1.738, 11.785], [7.272, 8.989, 12.611], [4.471, 5.205, 10.316], [9.207, 4.432, 9.577], [0.423, 2.667, 12.63], [4.172, 0.146, 9.451], [2.31, 7.251, 11.926], [8.266, 4.551, 12.144], [9.64, 6.42, 11.102], [0.824, 7.604, 12.559], [9.828, 7.779, 11.919], [7.96, 9.428, 8.689], [1.629, 1.69, 12.168], [8.174, 0.7, 10.676], [6.523, 4.466, 6.198], [3.907, 4.44, 6.061], [3.986, 0.092, 6.306], [8.346, 9.651, 10.219], [1.427, 7.761, 6.232], [8.323, 10.082, 7.263], [5.628, 4.726, 12.603], [3.067, 5.874, 12.428], [5.176, 6.732, 6.298], [1.083, 5.178, 8.885], [6.45, 5.825, 8.416], [5.37, 0.556, 8.446], [7.562, 7.024, 22.336], [2.34, 0.295, 22.917], [7.548, 4.269, 24.698], [0.87, 0.458, 20.777], [9.467, 9.604, 21.183], [3.543, 2.849, 20.476], [7.548, 8.05, 26.076], [0.553, 6.803, 24.495], [4.048, 4.275, 24.707], [5.798, 5.386, 24.981], [4.046, 8.053, 26.082], [5.814, 5.587, 22.913], [5.798, 0.142, 24.989], [0.548, 4.274, 24.707], [9.298, 1.504, 26.469], [5.806, 8.084, 22.513], [2.297, 1.509, 26.477], [4.048, 2.805, 26.1], [5.798, 1.506, 26.467], [0.471, 6.902, 22.372], [7.459, 3.916, 22.349], [5.762, 2.9, 22.317], [2.298, 9.201, 26.513], [2.298, 3.954, 26.52], [1.92, 10.253, 18.312], [5.425, 0.203, 22.636], [9.294, 3.949, 26.518], [0.551, 9.528, 24.697], [4.04, 1.556, 24.514], [7.565, 8.894, 20.886], [2.296, 6.759, 26.46], [9.269, 2.986, 22.386], [7.546, 1.551, 24.512], [7.774, 2.93, 20.31], [5.504, 8.848, 18.87], [3.904, 8.24, 20.908], [0.588, 8.415, 20.85], [5.568, 9.502, 21.026], [2.218, 2.865, 22.656], [4.036, 6.804, 24.496], [0.398, 1.869, 22.373], [0.55, 8.051, 26.081], [5.8, 9.197, 26.508], [2.298, 0.147, 24.994], [7.548, 9.524, 24.69], [1.983, 2.578, 17.863], [3.052, 5.248, 19.397], [4.046, 9.528, 24.697], [2.238, 1.619, 19.555], [0.548, 2.804, 26.101], [4.111, 1.778, 22.315], [9.299, 6.754, 26.449], [4.101, 6.951, 22.502], [9.298, 5.385, 24.981], [2.298, 5.391, 24.985], [2.276, 9.467, 21.429], [7.277, 10.154, 17.143], [5.801, 3.951, 26.519], [9.306, 8.081, 22.536], [3.66, 0.335, 20.641], [5.796, 6.757, 26.447], [0.55, 1.556, 24.514], [7.548, 2.802, 26.097], [2.605, 5.503, 22.735], [9.566, 0.267, 22.748], [9.297, 9.194, 26.507], [3.137, 2.363, 15.437], [2.189, 4.281, 21.153], [9.299, 0.141, 24.99], [7.556, 5.485, 21.068], [7.546, 6.798, 24.493], [1.203, 2.999, 16.044], [4.684, 9.706, 16.288], [2.037, 4.87, 16.271], [4.488, 1.534, 17.869], [0.69, 5.608, 20.917], [3.761, 7.011, 17.216], [8.547, 8.342, 15.477], [5.85, 2.427, 15.679], [0.457, 0.985, 16.203], [9.478, 4.536, 20.107], [10.119, 4.1, 16.994], [1.192, 6.457, 17.996], [8.968, 6.307, 18.087], [1.867, 9.108, 15.755], [7.605, 2.246, 17.717], [9.192, 5.621, 22.96], [9.001, 0.52, 19.519], [3.01, 5.6, 17.665], [0.862, 2.911, 20.436], [6.227, 0.751, 19.77], [4.46, 2.63, 16.572], [0.678, 3.113, 14.171], [10.27, 5.861, 17.121], [4.419, 4.312, 17.184], [0.967, 9.95, 16.884], [5.958, 9.066, 17.197], [2.259, 7.982, 22.797], [10.086, 9.014, 17.235], [7.64, 1.579, 19.255], [9.737, 9.021, 10.851], [6.535, 7.633, 16.451]]}, "structure_after_r2SCAN": {"cell_angstrom": [10.5, 10.5, 32.0], "elements": "O O Si Si Si Si O Si O O O Si O O O O O O O O Si Si Si Si O O O O O O O Si O O O O O O Si O Si O O O Si Si Si Si O O Si Si Si O O O Si O O O O O O Si Si Si O O O O O O Hf O O O Hf O Hf O O Hf Hf O Hf O O O O Hf O Hf Hf O O O O O O O O O O O O O O O O Hf O O Hf Hf O Hf O O O O Hf Hf Hf O Hf Hf Hf Hf O O O O O O Hf O O O O Hf Hf O O Hf O O O O O Na O O Na O O O O O O O Tc O O Tc O Tc O Tc Tc O O Tc O O", "tags": "010000111110011101010010010000100010011011011011111011111011000100110000112111222221222122211122112221212111111212222112121212211211222112112121111111111111111111111111111111", "positions_angstrom": [[1.488, 1.186, 7.28], [3.576, 1.441, 10.228], [5.208, 3.607, 6.624], [2.001, 6.512, 8.845], [0.108, 1.765, 7.974], [2.524, 10.424, 7.054], [0.29, 4.023, 11.706], [8.214, 1.263, 12.228], [3.632, 3.27, 12.068], [3.988, 0.552, 12.643], [6.997, 2.328, 12.379], [10.142, 4.735, 8.274], [2.964, 9.984, 8.573], [7.274, 8.843, 11.027], [4.71, 9.624, 10.589], [7.86, 10.46, 13.153], [0.076, 7.246, 5.48], [5.753, 8.943, 13.024], [6.92, 10.474, 6.492], [8.655, 8.035, 13.011], [5.449, 0.636, 6.826], [6.545, 5.991, 6.765], [4.17, 4.78, 11.864], [3.738, 6.014, 6.489], [5.057, 3.62, 8.24], [6.616, 3.849, 10.294], [7.717, 6.801, 6.009], [5.443, 2.107, 6.147], [2.614, 6.814, 5.656], [1.752, 9.341, 6.122], [2.213, 7.149, 10.309], [5.653, 4.68, 9.303], [9.348, 0.839, 7.465], [1.266, 7.563, 7.848], [10.659, 6.66, 15.47], [9.539, 5.99, 7.453], [3.376, 6.123, 8.074], [3.259, 8.478, 12.419], [9.515, 4.82, 11.101], [9.103, 8.836, 6.595], [4.448, 9.538, 12.194], [0.243, 1.654, 9.56], [10.342, 3.314, 7.494], [9.597, 1.88, 12.749], [6.858, 3.868, 11.89], [9.23, 7.217, 6.409], [3.211, 1.732, 11.775], [7.33, 9.011, 12.621], [4.48, 5.206, 10.321], [9.208, 4.418, 9.572], [0.488, 2.704, 12.64], [4.172, 0.146, 9.451], [2.352, 7.248, 11.92], [8.281, 4.575, 12.128], [9.683, 6.42, 11.063], [0.862, 7.617, 12.542], [9.882, 7.784, 11.862], [7.96, 9.428, 8.689], [1.64, 1.679, 12.139], [8.301, 0.721, 10.695], [6.523, 4.466, 6.198], [3.907, 4.44, 6.061], [3.986, 0.092, 6.306], [8.4, 9.672, 10.206], [1.427, 7.761, 6.232], [8.323, 10.082, 7.263], [5.646, 4.705, 12.605], [3.09, 5.866, 12.435], [5.176, 6.732, 6.298], [1.083, 5.178, 8.885], [6.45, 5.825, 8.416], [5.37, 0.556, 8.446], [8.38, 7.147, 22.008], [3.158, 0.4, 22.574], [8.367, 4.378, 24.362], [1.649, 0.563, 20.438], [10.273, 9.726, 20.852], [4.329, 2.99, 20.106], [8.367, 8.159, 25.741], [1.372, 6.912, 24.159], [4.867, 4.384, 24.371], [6.618, 5.494, 24.645], [4.865, 8.162, 25.747], [6.665, 5.686, 22.573], [6.617, 0.25, 24.654], [1.367, 4.383, 24.371], [10.117, 1.613, 26.134], [6.616, 8.19, 22.177], [3.116, 1.618, 26.141], [4.867, 2.914, 25.765], [6.617, 1.615, 26.131], [1.268, 7.023, 22.039], [8.209, 4.036, 22.022], [6.526, 3.009, 21.983], [3.117, 9.31, 26.178], [3.117, 4.062, 26.184], [2.736, 10.36, 17.963], [6.218, 0.311, 22.271], [10.113, 4.058, 26.183], [1.37, 9.637, 24.361], [4.859, 1.665, 24.178], [8.372, 9.026, 20.546], [3.116, 6.868, 26.124], [10.047, 3.115, 22.024], [8.366, 1.66, 24.176], [8.471, 3.07, 19.963], [6.329, 8.901, 18.535], [4.711, 8.36, 20.574], [1.389, 8.524, 20.515], [6.381, 9.603, 20.697], [3.01, 2.969, 22.323], [4.855, 6.913, 24.161], [1.171, 1.988, 22.059], [1.369, 8.16, 25.746], [6.619, 9.306, 26.173], [3.117, 0.256, 24.659], [8.367, 9.633, 24.355], [2.736, 2.671, 17.545], [3.815, 5.433, 19.047], [4.865, 9.637, 24.361], [3.007, 1.722, 19.264], [1.367, 2.913, 25.766], [4.898, 1.878, 21.993], [10.118, 6.863, 26.113], [4.91, 7.069, 22.176], [10.117, 5.494, 24.645], [3.117, 5.5, 24.65], [3.076, 9.566, 21.099], [8.078, 10.192, 16.751], [6.62, 4.06, 26.184], [10.116, 8.218, 22.207], [4.431, 0.461, 20.276], [6.615, 6.866, 26.112], [1.369, 1.665, 24.178], [8.367, 2.911, 25.762], [3.449, 5.599, 22.391], [10.366, 0.389, 22.412], [10.116, 9.303, 26.171], [3.755, 2.629, 15.063], [2.99, 4.384, 20.84], [10.118, 0.25, 24.654], [8.378, 5.604, 20.736], [8.365, 6.906, 24.157], [1.834, 3.161, 15.843], [5.429, 9.809, 16.01], [2.701, 5.049, 15.99], [5.241, 1.666, 17.354], [1.506, 5.719, 20.582], [4.506, 7.162, 16.85], [9.283, 8.582, 15.215], [6.501, 2.744, 15.217], [1.268, 1.07, 15.885], [10.305, 4.529, 19.928], [10.871, 4.28, 17.011], [1.96, 6.687, 17.733], [9.727, 6.548, 18.032], [2.641, 9.158, 15.432], [8.34, 2.326, 17.355], [10.029, 5.757, 22.607], [9.752, 0.686, 19.217], [3.722, 5.789, 17.335], [1.651, 3.026, 20.123], [6.972, 0.851, 19.396], [5.13, 2.835, 16.148], [0.909, 3.218, 14.122], [10.954, 6.046, 17.013], [5.103, 4.481, 16.868], [1.77, 10.034, 16.559], [6.729, 9.14, 16.858], [3.072, 8.086, 22.462], [10.879, 9.135, 16.958], [8.377, 1.713, 18.915], [9.796, 9.009, 10.784], [7.248, 7.702, 16.078]]}, "run_times": ["melt and quench of 2 cells with the learned potential PET-MAD, 64 runs (174 atoms): 2,402 to 5,936 s each on 4 vCPUs (AMD EPYC, Intel Xeon).", "r²SCAN relaxation, 128 runs (174 atoms): 200 to 1,229 s each on 16 vCPUs (AMD EPYC, Intel Xeon).", "HSE06 single point, 3 runs (174 atoms): 1,116 to 1,695 s each on 16 vCPUs (Intel Xeon)."]}